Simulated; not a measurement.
{"material": "amorphous SiO₂/largely crystalline HfO₂ with an oxide layer of 75% Pr and 25% Zr", "family": "dipole layers between amorphous silica and largely crystalline hafnia", "design": {"dopant": "Zr", "codopant": "Pr", "share": 75}, "added_cations_1e14_per_cm2": {"Pr": 5.44, "Zr": 1.81}, "method": "Learned potentials made this structure. NEP89 quenched the two films, and PET-MAD relaxed them, and then, with every mass set to 25 u, melted the middle of the stack at 5000 K, held it at 3200 K for 4.5 ps, cooled it to 1400 K in 9 ps and then to 100 K, and relaxed it. r²SCAN in our DFT code at 500 eV (PAW, Γ point, dipole correction) then relaxed it for up to 12 steps, towards 0.12 eV/Å. Atoms tagged 0 stayed where the potentials put them, and those tagged 2 moved as one body. The undoped stacks' and crystalline oxides' values were calculated beforehand in our DFT code, with the same PAW files. A threshold shift is the vacuum step of a blank, which is the same stack with a layer of HfO₂, less this stack's. The learned potential is poor for open 4f shells, so it melted La in place of Pr, and only the DFT relaxation tells the two apart. There Pr is trivalent, with its 4f electrons held in the core, so their levels are left out of the gap.", "check_against_measurements": "This method missed its check: for six elements, differences between mean shifts were 0.32 V off, where 0.25 was allowed and predicting no change gives 0.44. That supports a large change's direction, and not its size. The other quantities are unchecked. No measured shift was compared for Pr. No measured shift was compared for Zr.", "limits": "There is no silicon channel, gate metal or fixed charge, and the layer was put at the interface by hand. The potentials have no explicit long-range electrostatics. PET-MAD's energies favour large dipoles more than r²SCAN's do, so it probably exaggerates differences between layers. The slab's free faces can set its gap. The melt's height is fixed by an assumed volume for each oxide, which the added thickness mostly repeats.", "note": "This is one small glass. Its step scatters from glass to glass by 0.6 to 1.2 V, depending on the layer, so only the mean of many is a prediction. A state's shares are as our DFT code divides it among the atoms, and another division would give other shares.", "caution": "Some of these results are doubtful; see the notes after them.", "zero_of_the_shifts": "The blank only adds HfO₂ to HfO₂, which should shift nothing, yet its vacuum step lies 0.26 ± 0.05 V from that of the stack with no layer, for an unknown cause. So the zero of these shifts is unsure by about that much, and those from the blank were mostly more negative than the measured ones.", "threshold_shift_of_all_cells_V": {"mean": -0.411, "standard_error": 0.062, "cells": 128, "mean_from_the_stack_with_no_layer": -0.146}, "r2SCAN": {"vacuum_step_hafnia_less_silica_eV": -1.505, "slab_gap_eV": 3.572, "highest_filled_state_shares": {"O": 0.95, "Si": 0.04, "Hf": 0.0, "Zr": 0.0, "Pr": 0.01}, "lowest_empty_state_shares": {"O": 0.44, "Si": 0.01, "Hf": 0.1, "Zr": 0.26, "Pr": 0.2}, "threshold_shift_V": 0.36, "largest_force_left_eV_per_angstrom": 0.078, "dopants": {"Pr": {"effective_coordination_number": 5.68, "oxygen_bond_angstrom": 2.426, "share_of_its_oxygens_on_Si": 0.62, "share_of_its_oxygens_on_Hf": 0.48}, "Zr": {"effective_coordination_number": 5.51, "oxygen_bond_angstrom": 2.101, "share_of_its_oxygens_on_Si": 0.27, "share_of_its_oxygens_on_Hf": 0.64}}, "Si_O_Si_bridges": 40, "oxygens_on_one_Si": 16, "O_O_bonds": 0}, "structure_from_the_learned_potentials": {"cell_angstrom": [10.5, 10.5, 29.0], "elements": "O O O O O O O O O Si O O Si Si O Si Si Si O O O O O O O Si O O O O O Si O O O O O O O O O O Si Si Si O Si O O O Si O O O Si Si O O Si Si Si O Si O Si Si O O Si O Si Si O Hf O O Hf Hf Hf O O Hf Hf O O O O Hf O O O O Hf Hf Hf Hf Hf O O O O Hf Hf O O O Hf O Hf O O O Hf Hf O O Hf O O Hf O Hf O O O Hf Hf O O O O O O Hf O O O O O O O O O O O Zr O O O Pr O Pr O O O Pr O O Pr Pr Zr Pr O O O", "tags": "011011101101010001010010001001110010000111001101111111010001000001001111211122121221111211221111112221122222122211212222221212211111221222121111111111111111111111111", "positions_angstrom": [[2.528, 2.356, 7.636], [1.084, 9.572, 9.615], [9.528, 0.75, 10.147], [9.384, 2.866, 5.363], [3.054, 2.819, 11.863], [0.611, 4.16, 11.603], [9.698, 2.214, 14.542], [5.701, 1.542, 8.021], [5.105, 1.582, 10.36], [2.371, 8.552, 9.523], [9.777, 0.232, 5.633], [0.006, 6.773, 11.853], [1.121, 2.605, 8.41], [9.873, 1.37, 13.141], [4.651, 5.591, 5.093], [5.046, 5.304, 8.247], [5.757, 1.38, 6.408], [9.962, 9.739, 9.614], [10.267, 6.33, 7.449], [8.783, 2.175, 12.16], [6.161, 8.542, 7.751], [0.676, 4.146, 8.253], [4.536, 9.928, 15.352], [8.3, 8.687, 6.081], [2.06, 7.514, 8.234], [2.782, 2.344, 6.017], [4.534, 0.424, 12.357], [6.246, 7.569, 5.308], [6.214, 5.723, 7.216], [1.847, 9.315, 14.846], [9.131, 8.747, 10.53], [9.97, 5.363, 11.355], [2.756, 3.814, 5.329], [6.211, 10.37, 5.934], [7.481, 2.467, 9.836], [10.495, 1.789, 7.568], [9.468, 9.701, 8.087], [2.093, 6.323, 5.924], [4.251, 1.66, 5.795], [3.722, 9.168, 8.757], [1.339, 2.238, 9.964], [5.59, 9.19, 10.389], [6.706, 8.83, 6.254], [8.045, 3.649, 5.949], [5.574, 0.181, 11.068], [8.48, 5.453, 18.211], [3.29, 5.213, 5.912], [6.499, 1.02, 14.865], [3.456, 1.835, 14.266], [4.916, 6.717, 9.156], [4.147, 2.07, 12.816], [5.461, 4.017, 9.155], [7.145, 0.375, 11.418], [8.618, 5.154, 12.288], [1.117, 7.121, 6.963], [8.239, 1.413, 10.806], [1.428, 1.684, 5.368], [7.371, 4.934, 5.121], [9.78, 4.975, 8.215], [1.462, 2.788, 11.479], [6.162, 5.963, 5.61], [6.855, 2.518, 5.973], [9.676, 9.382, 6.516], [8.59, 4.231, 7.389], [10.389, 1.69, 5.937], [5.11, 8.367, 8.989], [3.717, 4.89, 7.442], [0.492, 8.458, 6.271], [6.126, 9.886, 15.001], [9.434, 5.248, 9.783], [5.936, 2.483, 9.295], [0.532, 8.835, 15.661], [3.495, 8.98, 23.907], [8.797, 1.552, 19.833], [8.721, 2.839, 18.089], [5.167, 5.092, 18.234], [1.746, 2.579, 23.477], [1.747, 7.828, 23.474], [6.947, 3.907, 18.541], [6.998, 6.539, 23.843], [3.48, 0.252, 20.304], [3.495, 5.164, 22.376], [5.246, 7.827, 23.475], [6.967, 7.864, 19.917], [8.782, 7.997, 17.966], [6.851, 3.548, 15.949], [5.695, 2.394, 17.908], [10.5, 10.415, 22.376], [9.919, 7.828, 15.031], [4.159, 7.18, 15.305], [10.494, 3.73, 23.9], [5.245, 9.295, 22.087], [10.463, 9.434, 18.447], [5.218, 1.273, 19.686], [5.185, 6.605, 19.696], [8.994, 6.565, 16.399], [3.256, 3.77, 17.851], [6.947, 5.34, 20.195], [10.497, 6.54, 23.843], [3.498, 1.29, 23.849], [1.747, 4.044, 22.085], [6.958, 9.246, 18.427], [1.808, 1.381, 19.751], [8.749, 9.298, 22.083], [1.749, 1.317, 21.895], [8.75, 6.569, 21.889], [8.746, 2.577, 23.469], [10.497, 8.982, 23.901], [10.437, 4.18, 18.292], [6.994, 3.728, 23.896], [5.243, 1.316, 21.889], [6.998, 1.288, 23.84], [8.727, 6.756, 19.775], [1.842, 6.576, 19.793], [5.246, 6.566, 21.891], [3.438, 2.649, 19.499], [5.245, 2.578, 23.47], [8.746, 4.047, 22.082], [8.752, 1.319, 21.887], [10.496, 5.163, 22.375], [1.749, 6.566, 21.891], [6.997, 10.412, 22.374], [1.832, 5.244, 18.272], [3.496, 3.731, 23.902], [1.324, 2.905, 17.502], [6.996, 5.164, 22.374], [3.496, 10.413, 22.38], [10.397, 5.358, 20.107], [1.02, 8.15, 17.092], [5.236, 10.248, 18.325], [0.144, 7.868, 19.735], [10.489, 0.108, 20.218], [1.749, 9.292, 22.083], [8.748, 7.83, 23.471], [5.63, 7.552, 17.738], [3.496, 6.539, 23.846], [10.497, 1.289, 23.846], [5.244, 4.045, 22.08], [7.015, 2.63, 20.055], [6.997, 8.98, 23.9], [6.976, 0.099, 20.187], [0.87, 1.705, 12.575], [3.534, 5.446, 20.324], [4.198, 4.336, 16.032], [7.103, 9.555, 16.297], [5.07, 2.452, 15.657], [7.315, 6.185, 15.412], [6.276, 8.942, 13.698], [10.31, 10.202, 16.265], [3.522, 8.979, 17.241], [0.084, 2.628, 19.8], [7.666, 3.83, 13.742], [10.136, 5.01, 16.396], [8.689, 0.093, 18.354], [1.659, 0.089, 18.178], [8.835, 8.166, 12.614], [3.489, 1.957, 16.812], [9.588, 10.326, 13.321], [1.618, 1.416, 15.657], [8.366, 1.237, 16.259], [5.413, 6.071, 16.233], [3.713, 8.631, 13.308], [2.848, 8.211, 11.045], [3.396, 7.734, 19.278], [5.438, 2.972, 13.254]]}, "structure_after_r2SCAN": {"cell_angstrom": [10.5, 10.5, 29.0], "elements": "O O O O O O O O O Si O O Si Si O Si Si Si O O O O O O O Si O O O O O Si O O O O O O O O O O Si Si Si O Si O O O Si O O O Si Si O O Si Si Si O Si O Si Si O O Si O Si Si O Hf O O Hf Hf Hf O O Hf Hf O O O O Hf O O O O Hf Hf Hf Hf Hf O O O O Hf Hf O O O Hf O Hf O O O Hf Hf O O Hf O O Hf O Hf O O O Hf Hf O O O O O O Hf O O O O O O O O O O O Zr O O O Pr O Pr O O O Pr O O Pr Pr Zr Pr O O O", "tags": "011011101101010001010010001001110010000111001101111111010001000001001111211122121221111211221111112221122222122211212222221212211111221222121111111111111111111111111", "positions_angstrom": [[2.528, 2.356, 7.636], [1.093, 9.578, 9.615], [9.492, 0.666, 10.152], [9.384, 2.866, 5.363], [2.968, 2.678, 11.805], [0.496, 3.948, 11.639], [9.744, 1.822, 14.507], [5.701, 1.542, 8.021], [5.067, 1.523, 10.346], [2.357, 8.552, 9.466], [9.777, 0.232, 5.633], [0.007, 6.589, 11.816], [1.121, 2.605, 8.41], [9.825, 1.096, 13.044], [4.651, 5.591, 5.093], [5.046, 5.304, 8.247], [5.757, 1.38, 6.408], [9.964, 9.676, 9.605], [10.267, 6.33, 7.449], [8.742, 2.002, 12.155], [6.161, 8.542, 7.751], [0.676, 4.146, 8.253], [4.419, 9.425, 15.049], [8.3, 8.687, 6.081], [2.06, 7.514, 8.234], [2.782, 2.344, 6.017], [4.412, 0.182, 12.187], [6.246, 7.569, 5.308], [6.214, 5.723, 7.216], [1.764, 8.769, 14.556], [9.151, 8.62, 10.443], [9.911, 5.194, 11.364], [2.756, 3.814, 5.329], [6.211, 10.37, 5.934], [7.447, 2.423, 9.855], [10.495, 1.789, 7.568], [9.468, 9.701, 8.087], [2.093, 6.323, 5.924], [4.251, 1.66, 5.795], [3.71, 9.186, 8.721], [1.286, 2.137, 9.924], [5.593, 9.083, 10.318], [6.706, 8.83, 6.254], [8.045, 3.649, 5.949], [5.521, 0.063, 10.98], [8.312, 4.8, 17.777], [3.29, 5.213, 5.912], [6.391, 0.488, 14.582], [3.326, 1.437, 14.06], [4.886, 6.698, 9.137], [4.04, 1.798, 12.659], [5.451, 4.009, 9.166], [7.082, 0.274, 11.349], [8.544, 5.035, 12.278], [1.117, 7.121, 6.963], [8.181, 1.307, 10.768], [1.428, 1.684, 5.368], [7.371, 4.934, 5.121], [9.78, 4.975, 8.215], [1.376, 2.609, 11.456], [6.162, 5.963, 5.61], [6.855, 2.518, 5.973], [9.676, 9.382, 6.516], [8.59, 4.231, 7.389], [10.389, 1.69, 5.937], [5.078, 8.334, 8.937], [3.717, 4.89, 7.442], [0.492, 8.458, 6.271], [5.998, 9.367, 14.679], [9.392, 5.147, 9.78], [5.904, 2.464, 9.309], [0.449, 8.196, 15.313], [3.338, 8.191, 23.463], [8.645, 0.851, 19.422], [8.619, 2.14, 17.674], [5.058, 4.464, 17.861], [1.588, 1.79, 23.033], [1.589, 7.039, 23.031], [6.832, 3.225, 18.1], [6.84, 5.75, 23.4], [3.316, -0.507, 19.855], [3.338, 4.375, 21.932], [5.089, 7.038, 23.032], [6.828, 7.145, 19.509], [8.65, 7.329, 17.567], [6.731, 3.013, 15.818], [5.437, 1.813, 17.588], [10.342, 9.625, 21.932], [9.81, 7.242, 14.656], [4.034, 6.614, 14.978], [10.336, 2.94, 23.456], [5.087, 8.505, 21.643], [10.326, 8.733, 18.055], [5.036, 0.568, 19.286], [5.042, 5.921, 19.302], [8.892, 5.934, 16.015], [3.185, 3.125, 17.618], [6.821, 4.608, 19.779], [10.339, 5.751, 23.399], [3.34, 0.5, 23.405], [1.589, 3.254, 21.641], [6.813, 8.569, 18.036], [1.649, 0.7, 19.305], [8.591, 8.509, 21.639], [1.591, 0.528, 21.451], [8.592, 5.78, 21.445], [8.588, 1.788, 23.026], [10.34, 8.192, 23.457], [10.307, 3.469, 17.901], [6.836, 2.939, 23.452], [5.085, 0.526, 21.445], [6.84, 0.499, 23.396], [8.574, 6.041, 19.36], [1.697, 5.865, 19.364], [5.088, 5.777, 21.448], [3.306, 1.938, 19.238], [5.087, 1.789, 23.026], [8.588, 3.257, 21.638], [8.594, 0.529, 21.443], [10.338, 4.374, 21.931], [1.591, 5.776, 21.448], [6.839, 9.623, 21.93], [1.681, 4.551, 17.848], [3.339, 2.942, 23.459], [1.22, 2.128, 17.346], [6.838, 4.374, 21.931], [3.339, 9.624, 21.937], [10.241, 4.618, 19.676], [0.927, 7.447, 16.701], [5.115, 9.608, 17.882], [0.002, 7.128, 19.31], [10.363, -0.638, 19.786], [1.592, 8.503, 21.639], [8.59, 7.041, 23.028], [5.475, 6.923, 17.355], [3.338, 5.749, 23.403], [10.339, 0.5, 23.403], [5.086, 3.256, 21.637], [6.887, 1.892, 19.61], [6.839, 8.19, 23.456], [6.812, -0.654, 19.774], [0.812, 1.416, 12.455], [3.379, 4.675, 19.859], [4.038, 3.736, 15.755], [7.002, 8.918, 15.9], [4.949, 1.866, 15.437], [7.18, 5.572, 15.045], [6.144, 8.479, 13.337], [10.194, 9.528, 15.936], [3.388, 8.316, 16.878], [-0.102, 1.908, 19.49], [7.541, 3.516, 13.633], [10.018, 4.38, 16.029], [8.546, -0.599, 17.952], [1.551, -0.627, 17.746], [8.702, 7.88, 12.458], [3.355, 1.334, 16.557], [9.43, 10.069, 13.223], [1.525, 0.764, 15.388], [8.321, 0.531, 15.869], [5.254, 5.444, 15.885], [3.644, 8.181, 13.06], [2.823, 8.054, 10.92], [3.257, 7.014, 18.887], [5.359, 2.634, 13.148]]}, "notes_on_the_results": {"known_limit": "Where our DFT code holds a lanthanide's 4f shell in the core, it uses pslibrary's PAW files with an added f projector. That projector was set by agreement with VASP, so a repeat in VASP isn't wholly independent. "}, "run_times": ["melt and quench of 2 cells with the learned potential PET-MAD, 64 runs (165 atoms): 2,134 to 5,197 s each on 4 vCPUs (AMD EPYC, Intel Xeon).", "r²SCAN relaxation in our DFT code, 128 runs (165 atoms): 143 to 984 s each on 16 vCPUs (AMD EPYC, Intel Xeon).", "HSE06 single point in our DFT code, 4 runs (165 atoms): 661 to 1,002 s each on 16 vCPUs (AMD EPYC, Intel Xeon)."]}